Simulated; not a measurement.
{"film": "amorphous In–Ga–Zn oxide (In:Ga:Zn = 10:1:1)", "defect": "one added H", "series": "Added H atoms in amorphous In–Ga–Zn oxide (In:Ga:Zn = 10:1:1), from site to site", "method": "Plane-wave PAW DFT in our DFT code, at the one k-point (¼, ¼, ¼) and at the film's own fixed lattice. r²SCAN found the structures, with the middle of a smooth cutoff at 330 eV in the searches and then at 540 eV. HSE06, DD-PBE0 and HISS are single points at those structures, at 510 eV. DD-PBE0 has 1/ε∞ = 0.25 of exact exchange, by the film's calculated ε∞, and HISS is a double range-separated hybrid. An even number of electrons was relaxed without spin, and then tested for a lower magnetic state in r²SCAN, but in the hybrids only at saddles with a narrow gap. \"HSE06, relaxed\" is no single point, but has each structure converged again in HSE06. At each charge DFT relaxed starting structures about the site, and for a full shell that stayed there a learned potential proposed more. The lowest form at the site was taken, which needn't be the lowest in the cell. Where hops were searched, it then settled, step by step, into any lower minimum that it reaches with its electrons kept, either over less than 0.2 eV or, if that minimum is no hop away, by a way no higher than its lowest hop. Values are for the settled form unless they say otherwise. H was searched throughout one sphere, of radius 3.5 Å about an O, so its forms lie at different places. At +1 it's a hydroxyl. At −1 it was searched as H⁻ on metal, and separately as a hydroxyl beside two electrons that metals trap within 4.2 Å of the H, and a level takes the lower of those in each method unless it says otherwise. That second search mostly began by drawing two metals together as the O between them made way. It had no learned potential, hops or settling, so how fast its form arises is unknown, and charge 0 wasn't started from it. A formation energy has the Fermi level at the conduction edge, counts O from ½O₂ and H from ½H₂ at rest, and has Kumagai and Oba's correction for a charge's images. A level (q/q′) is the Fermi level at which those charges tie. Levels are counted from the same method's conduction edge in the perfect cell, with its atoms at rest, so a negative one is in the gap and a positive one in the band. That edge is at Γ, from a 2×2×2 mesh. Electrons that spread over more than a quarter of the atoms are the band's, and give no value. Atoms' shares and charges, lengths and harmonic wavenumbers are r²SCAN's. A free energy adds the ideal gas and three modes for each atom that comes or goes, and no other change in the film's vibrations or edges. To see whether the glass itself had relaxed, each full shell's form was undone, with any missing O put back in the best of up to 25 holes. A form one hop away wasn't, and may include such a gain. It's the end of one of the lowest few hops, and others may end lower. In, Ga and Zn count as bonded to O within 2.65, 2.35 and 2.5 Å, and to H within 2.45, 2.2 and 2.25. A bond to O is broken or made if it passes that by 0.15 Å on both sides. Coordinates are in Å from the O, the vacant site, the H or the middle of two H.", "film's_making": "The film is modelled by 7 cubic, periodic and stoichiometric cells of 177 atoms, with no surface and no hydrogen of their own. A learned potential cooled each from a melt, at 30 K/ps from 1,900 to 700 K, at no pressure. Most compositions were cooled more slowly, but those like this one then tend to crystallise. 1 more of this film's cells was dropped for beginning to crystallise. r²SCAN relaxed the cells to zero pressure, though a cube keeps a shear stress of about 1 GPa, and aged them: it put a vacancy (neutral, and +2) or a proton at each O, or a hydride beside each metal atom, relaxed, undid that and relaxed again, and kept any form that was over 0.04 eV lower with no O–O or metal–metal bond. A wider search can still find lower ones. A sputtered or ALD film isn't made so, and its structure may differ.", "known_errors": "At 34 sites r²SCAN's search was repeated with twice the effort and another seed. Of their 60 forms, 49 kept their energy within 0.05 eV. Seven came out lower, by up to 0.4 eV (about 30% of r²SCAN's gap), and four higher, by up to 0.75. Forms in five compositions were relaxed again in cells eight times as large, in r²SCAN at the lower cutoff and with no new search. Some bare vacancies then gave their electrons to the band, and fell by 0.4 to 1.5 eV (30% of r²SCAN's gap or more), so the small cell can hold forms that a film wouldn't. They were all three neutral ones whose filled level lay within 0.3 eV of the conduction edge, three of 13 from there to 0.7, and seven of nine at +1 within 0.6, but none of 13 deeper forms. With electrons kept at the defect, 39 levels moved by 0.05 eV (root mean square; 4% of that gap), and 81 formation energies by 0.06, but 20 others, in which more than five atoms move over 0.5 Å, by 0.18 (15%). At the same structures, 16 r²SCAN levels differed in VASP by 0.04 eV, and 40 formation energies by 0.07 (root mean squares; 3 and 5% of the gap). From each method's conduction edge, 29 levels lay on average 0.57 eV higher in r²SCAN than in the RPA with G₀W₀'s edge, and 0.40 higher in HSE06 (19 and 14% of G₀W₀'s gap). DD-PBE0's and HISS's differed from the RPA's by 2 and 5% of it (root mean squares), though their gaps are 17% wider. Those tests were made before the hydroxyl was searched at −1. With about twice the starts its energy stayed within 0.05 eV at 17 of 24 sites, fell at six, by up to 0.3 eV (about 25% of r²SCAN's gap), and rose at one, by 0.4. A site then also starts from the whole cell's other minima, which lowered about one in eight, by a median of 0.3 eV and up to 1.2. Others may be missed by as much. In cells eight times as large, 20 forms with two electrons trapped beside one H were relaxed again too. Five of the nine whose filled level lay over r²SCAN's conduction edge or within 0.3 eV of it gave them to the band, but none of 11 deeper ones. With their electrons kept, their levels moved by 0.05 eV (root mean square; 3% of r²SCAN's gap). With the hydroxyl, 13 r²SCAN levels differed in VASP by 0.02 eV (2% of the gap), and 11 lay on average 0.57 eV over the RPA's, HSE06's 0.36 over, DD-PBE0's 0.04 under and HISS's 0.06 over (19, 12, 1 and 2% of G₀W₀'s gap). The correction for images puts its whole charge at the H, which by a model of two point charges lowers its level by about 0.02 eV.", "lab_check": "We found no measured thermodynamic level or formation energy of this defect in an amorphous film, so those and their trends with composition are unchecked. r²SCAN and HSE06 make H a shallow donor in crystalline ZnO, In₂O₃ and β-Ga₂O₃, as H or muonium is observed to be, while DD-PBE0 and HISS put its (+1/−1) level 0.3 eV under β-Ga₂O₃'s conduction edge. In dense amorphous InGaZnO₄ each method makes the lowest H⁺ stabler than the lowest H⁻ up to the conduction edge, in all eight cells, and in HSE06 no neutral atom was stable at any of 58 sites, as measured carriers and muons imply. A hydroxyl beside two trapped electrons, which was searched after that check, is stabler than the cell's lowest H⁺ at the edge in one of them in DD-PBE0 and HISS, and in none in r²SCAN or HSE06. With no bar set, H⁻'s filled level there (at the 50 or so sites where it stood out from the valence band) was on average 27% shallower in HSE06 than a measured state that grows with H but may be OH's, and 3 to 6% deeper in HISS and DD-PBE0. Five of hydrogen's harmonic wavenumbers in crystalline ZnO and In₂O₃ were 5.3% from measured ones in r²SCAN (root mean square, with the stretches' anharmonicity taken out), which just misses our bar of 5%. HSE06's gap of amorphous InGaZnO₄ is 21% under measured ones, and DD-PBE0's and HISS's are 8 to 9% over.", "cell": {"atoms": "In60 Ga6 Zn6 O105", "side_Å": 13.35, "film's_density_g/cm³": 6.57}, "site": "cell 5, site 176, an O that was chosen at random, apart from its cell's others", "cell's_gap_eV": {"r²SCAN": 0.99, "HSE06": 2.01, "DD-PBE0": 2.7, "HISS": 2.91, "HSE06, relaxed": 2.12}, "calculated_static_permittivity_in_the_correction": 14.6, "charges": [{"charge": "+1", "starting_structures": "52, of which 12 went to another place or bonding", "hydrogen_is": "a hydroxyl", "hydrogen": [{"nearest_O_Å": 0.977, "next_O_Å": 1.98, "between_those_O_Å": 2.92, "nearest_O's_metals": "In at 2.14 Å (5 O), In at 2.20 Å (6 O)", "Bader_charge_e": 0.6}], "from_the_chosen_site_Å": 2.05, "film's_change": {"furthest_move": "Ga by 1.15 Å", "move_over_0.5_Å": "1 Ga", "bonds_broken": "1 In–O and 1 Ga–O", "bonds_made": "1 Ga–O"}, "atoms_within_3.5_Å_xyz": "H 0.00 0.00 0.00; O 0.16 0.08 -0.96; O -0.05 -0.75 1.83; In 0.01 -1.82 -1.92; Ga 1.29 -1.94 1.30; In 0.46 2.22 -1.41; O -0.21 2.92 0.52; O 2.50 -0.53 1.52; O 0.79 -2.91 -0.14; In 1.19 0.62 3.04; O -2.68 0.84 1.81; In -1.99 -1.00 2.54; O -2.92 1.37 -1.12", "H's_wavenumbers_cm⁻¹": [3515, 1071, 634], "formation_energy_eV": {"r²SCAN": -1.54, "HSE06": -1.52, "DD-PBE0": -1.22, "HISS": -1.29, "HSE06, relaxed": -1.47}, "of_which_the_images'_correction_in_r²SCAN_eV": 0.07, "to_add_for_a_free_energy_eV": {"for its H, against 0.05 bar of H₂": {"100 °C": 0.44, "250 °C": 0.56}}}, {"charge": "0", "searched_without": "any start from the hydroxyl beside trapped electrons, which with one electron may be a form too, and the lowest", "starting_structures": "2, of which 1 trapped their charge elsewhere in the film and 1 gave electrons to the conduction band", "no_form": "r²SCAN found none here, and the hybrids weren't tried."}, {"charge": "−1", "searched_as": "H⁻ on metal", "starting_structures": "45, of which 3 went to another place or bonding and 9 gave electrons to the conduction band", "hydrogen_is": "H on metal", "hydrogen": [{"nearest_O_Å": 2.522, "its_metals": "In at 1.87 Å (5 O), In at 2.20 Å (5 O)", "Bader_charge_e": -0.47}], "from_the_chosen_site_Å": 2.34, "film's_change": {"furthest_move": "In by 0.69 Å", "move_over_0.5_Å": "1 In", "bonds_broken": "1 In–O", "bonds_made": "2 In–O"}, "atoms_within_3.5_Å_xyz": "H 0.00 0.00 0.00; In -0.16 -0.05 1.86; In -1.87 1.13 -0.22; O -2.23 -0.62 1.01; O 1.93 0.28 1.80; O -1.88 -0.36 -1.87; O -1.11 1.98 1.63; Ga 2.86 -0.04 0.22; O 2.37 1.02 -1.28; Zn -2.19 -1.85 -0.49; O -1.04 2.46 -1.52; In 1.79 -0.68 -2.43; O 2.57 -1.70 -0.56; O -0.86 -3.11 0.23", "H's_wavenumbers_cm⁻¹": [1312, 923, 601], "highest_filled_Kohn–Sham_level_with_over_8%_on_H,_where_near_or_over_the_valence_edge_eV": {"HSE06": -1.89, "DD-PBE0": -2.58, "HISS": -2.72, "HSE06, relaxed": -1.96}, "formation_energy_eV": {"r²SCAN": 1.24, "HSE06": 1.1, "DD-PBE0": 0.78, "HISS": 0.65, "HSE06, relaxed": 1.04}, "of_which_the_images'_correction_in_r²SCAN_eV": 0.05, "to_add_for_a_free_energy_eV": {"for its H, against 0.05 bar of H₂": {"100 °C": 0.29, "250 °C": 0.41}}}, {"charge": "−1", "searched_as": "a hydroxyl beside two trapped electrons", "starting_structures": "97, of which 63 gave electrons to the conduction band, 2 went to another place or bonding and 10 trapped their charge elsewhere in the film", "hydrogen_is": "a hydroxyl", "hydrogen": [{"nearest_O_Å": 0.986, "next_O_Å": 1.72, "between_those_O_Å": 2.66, "nearest_O's_metals": "In at 2.17 Å (6 O), In at 2.27 Å (5 O), Zn at 2.34 Å (5 O)", "Bader_charge_e": 0.6}], "trapped_electrons": {"of_the_highest_filled_level": "In with 4 O has 19% (and gains 0.57 e), In with 5 O has 17% (and gains 0.50 e)", "closest_of_those_metals": "In–In at 2.74 Å, against 3.25 in the perfect film"}, "from_the_chosen_site_Å": 2.27, "film's_change": {"furthest_move": "O by 2.92 Å", "move_over_0.5_Å": "3 O, 1 Zn and 1 In", "bonds_broken": "3 In–O and 3 Zn–O", "bonds_made": "5 In–O and 1 Zn–O"}, "atoms_within_3.5_Å_xyz": "H 0.00 0.00 0.00; O -0.77 -0.54 0.30; O 1.55 0.33 -0.67; Ga 2.14 -0.75 0.83; In 1.06 -1.37 -1.88; O 1.16 -0.36 2.36; In -0.94 -0.66 2.46; In -2.59 0.81 0.24; O 1.85 -2.38 0.00; O -2.53 -0.68 -1.59; O -1.78 1.34 2.23; In 1.60 2.54 -1.01; Zn -2.45 -2.12 -0.10; O 1.16 2.96 1.04; Zn -1.31 0.78 -3.06; O -0.37 -0.89 -3.34", "H's_wavenumbers_cm⁻¹": [3240, 1006, 956], "trapped_electrons'_Kohn–Sham_level_eV": {"r²SCAN": -0.39, "HSE06": -0.96, "DD-PBE0": -1.62, "HISS": -1.53, "HSE06, relaxed": -1.01}, "formation_energy_eV": {"r²SCAN": 0.5, "HSE06": 0.3, "DD-PBE0": -0.01, "HISS": -0.03, "HSE06, relaxed": 0.26}, "of_which_the_images'_correction_in_r²SCAN_eV": 0.01, "to_add_for_a_free_energy_eV": {"for its H, against 0.05 bar of H₂": {"100 °C": 0.44}}, "relaxed_at_+1,_in_r²SCAN_at_the_lower_cutoff": {"over_the_form_given_at_+1_eV": 0.37, "film's_furthest_atom_from_its_first_place_Å": 0.84}}], "level_(+1/−1)_from_the_conduction_edge_eV": {"r²SCAN": 1.02, "HSE06": 0.91, "DD-PBE0": 0.6, "HISS": 0.63, "HSE06, relaxed": 0.86}, "that_level_with_each_form_at_−1_eV": {"searched as H⁻ on metal": {"r²SCAN": 1.39, "HSE06": 1.31, "DD-PBE0": 1.0, "HISS": 0.97, "HSE06, relaxed": 1.25}, "searched as a hydroxyl beside two trapped electrons": {"r²SCAN": 1.02, "HSE06": 0.91, "DD-PBE0": 0.6, "HISS": 0.63, "HSE06, relaxed": 0.86}}, "stable_charge_at_the_conduction_edge,_before_any_hop": {"r²SCAN": "+1", "HSE06": "+1", "DD-PBE0": "+1", "HISS": "+1", "HSE06, relaxed": "+1"}, "those_methods_agree_on_it": true, "notes": ["At charge +1, the film doesn't go back once the defect is undone, but in r²SCAN stays 0.43 eV over where it began.", "In the second form at −1, the film doesn't go back once the defect is undone, but in r²SCAN stays 1.51 eV over where it began."], "note_on_the_runs": "A run of rough relaxations has up to four, with the time of all and the steps of the longest.", "run_times": ["rough r²SCAN relaxations of a search, in our DFT code, 29 runs (177 to 178 atoms): 34 to 572 s each on 8 vCPUs (AMD EPYC, Intel Xeon).", "relaxations with a learned potential, and not DFT, 2 runs (178 atoms): 6 to 8 s each on one shared H100.", "r²SCAN relaxation and single point, in our DFT code, 6 runs (177 to 178 atoms): 186 to 848 s each on 8 vCPUs (AMD EPYC, Intel Xeon).", "single points in HSE06, DD-PBE0, HISS, with the search for lower states, in our DFT code (178 atoms): 1,039 s on 16 vCPUs (Intel Xeon).", "HSE06 relaxation and single point, in our DFT code, 2 runs (178 atoms): 456 to 511 s each on 16 vCPUs (AMD EPYC).", "r²SCAN force constants by finite differences, in our DFT code, 3 runs (178 atoms): 239 to 757 s each on 8 vCPUs (AMD EPYC, Intel Xeon).", "rough r²SCAN relaxations of a search, in our DFT code, 29 runs (177 to 178 atoms): 169 to 3,081 s each on 4 vCPUs (AMD EPYC, Intel Xeon).", "single points in HSE06, DD-PBE0, HISS, with the search for lower states, in our DFT code, 2 runs (178 atoms): 43 to 46 s each on one H100.", "the molecule H₂ in each method, in our DFT code (2 atoms): 65 s on one H200.", "HSE06 relaxation and single point, in our DFT code (178 atoms): 35 s on one H100.", "r²SCAN relaxation and single point, in our DFT code (177 atoms): 12 s on one H200.", "single points in HSE06, DD-PBE0, HISS, with the search for lower states, in our DFT code (177 atoms): 42 s on one H200.", "HSE06 relaxation and single point, in our DFT code (177 atoms): 22 s on one H200.", "single points in r²SCAN, HSE06, DD-PBE0, HISS, with the search for lower states, in our DFT code (177 atoms): 136 s on one H200.", "single points in HSE06, with the search for lower states, in our DFT code (177 atoms): 42 s on one H200."]}